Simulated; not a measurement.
{"property": "adsorption energy", "adsorbate": "InCl3", "adsorbate_name": "indium trichloride", "adsorbate_formula": "Cl3In", "surface": "bare NiSi(010), in the setting Pnma, whose b is the shortest axis", "series": ["Adsorption of the compounds MCl3 on bare NiSi(010), in the setting Pnma, whose b is the shortest axis, changing the central atom M", "Adsorption of InCl3 on bare silicides and aluminides, changing the compound"], "definition": "The energy of the slab with one adsorbate, less those of the relaxed clean slab and the free adsorbate, so that a negative one means binding. It has no zero-point, thermal or spin–orbit term.", "method": "Plane-wave PAW DFT, with a dipole correction and Gaussian smearing of 0.2 eV, extrapolated to none. r²SCAN+rVV10 relaxed the slabs at a cutoff of 570 eV with a shifted 2×2 mesh, and their energies are single points with a shifted 3×3 mesh. rev-vdW-DF2 and vdW-DF2 each relaxed the lowest structure and its references again, with no search of its own (so a looser form may be lower in it) and with the slab scaled to its own lattice, at 510 eV (570 for vdW-DF2). The free adsorbate is in a box, at Γ with 0.01 eV of smearing. The DFT code's cutoffs are the middle of a smooth edge, and its single points have its search for lower electronic states. The slab's runs have no spin.", "slab": "The slab was cut from the bulk crystal, with 5 atomic layers. The lowest 2 are held at the bulk's places. Its cell has 40 Ni and 40 Si, and one adsorbate on one side, which is 0.89 per nm².", "search": "The learned potential PET-MAD with D3 and another learned potential proposed poses from 208 starts and 48 further moves. DFT took a few steps in 13 trials, and went on to relax 3. The search was for the whole molecule, and didn't look for its reactions, whose products may lie much lower. Starts were put in contact, so a barrier may lie between the gas and a structure here.", "known_errors": "This sort of face wasn't checked against measurements. On others r²SCAN+rVV10 mostly bound small adsorbates too strongly, with mean errors of 23% for atoms, radicals and CO on bare metals, 31% for other molecules there and 41% on bare conducting compounds. Against the RPA on its own structures, on Cu, Ru, Mo and TiN, r²SCAN+rVV10 bound molecules more strongly by 0.42 eV on average (44%, in 38 cases), and atoms and radicals by 0.45 eV (12%, in 17). rev-vdW-DF2 did so by 21% and 13%. In 70 random cases, two searches that were at least as thorough as this one differed by over 0.05 eV in five (by up to 1.2 eV, or about 50%), and in a sixth only one of them found a minimum with the molecule whole. So a lower structure is missed in a few per cent or more. In 25 cases, 1.3 to 2 times the area moved the energy by 0.02 eV on average (1%), and 0.19 at most. On ten metallic faces two more held layers moved CO's and O's energies by 0.06 eV on average (2%), and by 0.13 at most.", "notes": ["This five-layer slab takes a (1×2) distortion of up to 0.5 Å, which is calculated and not a measured one, and an adsorbate can change it.", "The energies count from a single molecule, but its vapour can be largely dimers or larger clusters, from which it would bind less strongly.", "The energies here count from a higher, metastable form."], "doubts": ["Some of these results are doubtful; see the notes after them."], "adsorption_energy_eV": {"r²SCAN+rVV10": -3.61, "rev-vdW-DF2": null, "vdW-DF2": null}, "why_null": {"rev-vdW-DF2": "It didn't keep this form in that functional. It is split into ClIn (bonded to the surface's Ni) and 2 × Cl (bonded to the surface's Si). Within the adsorbate 2 In–Cl bonds opened. Within the slab 4 Ni–Si bonds formed.", "vdW-DF2": "It didn't keep this form in that functional. It is split into ClIn (bonded to the surface's Ni) and 2 × Cl (bonded to the surface's Si). Within the adsorbate 2 In–Cl bonds opened."}, "lower_product_from_another_start": {"about": "So in r²SCAN+rVV10 the whole adsorbate is at best metastable. The barrier to this wasn't calculated and may be high, and other products may lie lower.", "binding": "It is split into In (bonded to the surface's Ni) and 3 × Cl (bonded to the surface's Si). Within the adsorbate 3 In–Cl bonds opened.", "energy_from_the_same_zero_eV": {"r²SCAN+rVV10": -4.04, "rev-vdW-DF2": null, "vdW-DF2": -3.1}, "why_null": {"rev-vdW-DF2": "In that functional the slab distorted far from the adsorbate, so its energy isn't that of binding alone."}}, "in_r²SCAN+rVV10": {"geometry": {"about": "A bond here is a distance within 0.4 Å of the sum of two covalent radii, or 0.3 Å with H.", "binding": "2 of its Cl are each bonded to 1 Si of the surface; 1 of its Cl is bonded to 1 Ni of the surface; its In is bonded to 1 Si of the surface.", "bonds_to_the_surface": {"adsorbate Cl (which had bonds to 1 In) to surface Si": {"ang": [2.16, 2.18], "bond_index_ICOBI": [0.7, 0.67]}, "adsorbate Cl (which had bonds to 1 In) to surface Ni": {"ang": [2.34], "bond_index_ICOBI": [0.2]}, "adsorbate In (which had bonds to 3 Cl) to surface Si": {"ang": [2.65], "bond_index_ICOBI": [0.73]}}, "height_of_its_lowest_In_over_the_outermost_Ni_and_Si_ang": 2.03, "its_most_changed_bonds_free_and_adsorbed_ang": {"In–Cl": [[2.298, 2.897], [2.298, 2.857], [2.298, 2.482]]}, "angles_free_and_adsorbed_deg": {"at its bonded In": [[120.0, 120.0, 120.0], [81.2, 83.2, 164.3]]}, "largest_move_in_the_slab_but_for_H_ang": {"Ni": 0.24}, "shortest_distance_to_its_periodic_images_ang": 4.48}, "parts_of_the_energy_eV": {"straining_the_slab": 0.25, "straining_the_adsorbate": 3.65, "between_its_periodic_images_without_the_slab": -0.02, "joining_the_two_in_those_shapes": -7.49}, "rVV10's_term_within_the_whole_eV": -0.57, "bader_charges_e": {"net_on_the_adsorbate's_atoms": -1.27, "at_its_closest_bonds_before_and_after": {"adsorbate Cl (which had bonds to 1 In)": [-0.54, -0.76], "surface Ni": [-0.53, -0.27], "adsorbate In (which had bonds to 3 Cl)": [1.62, 0.83], "surface Si": [0.28, 0.77]}}, "dipole_of_the_free_adsorbate_debye": 0.0, "work_function_clean_and_covered_eV": [4.81, 4.71], "d_band_centre_of_the_clean_site_from_the_fermi_level_eV": {"Ni": -1.97}, "vibrations": {"about": "Harmonic and unscaled. The slab is fixed but for atoms bonded to the adsorbate (unless 6.5 or more times as heavy as their partner), so some modes are partly the slab's. The zero-point change is with all of it fixed. The adsorbed list has only modes with over 12% of their kinetic energy on the adsorbate, so it may lack the Si–Cl and In–Si stretching against the surface, in which mostly the slab's lighter atom moves. Modes against the surface are rough, and those under 100 cm⁻¹ aren't listed.", "free_per_cm": [392, 392, 344], "adsorbed_per_cm": [427, 411, 269, 222, 200, 166, 165, 147, 140, 136, 129, 105, 100], "change_of_zero_point_energy_on_adsorption_eV": 0.02}, "other_relaxed_structures": [{"binding": "Its In is bonded to 1 Si of the surface; 1 of its Cl is bonded to 1 Ni of the surface; 1 of its Cl is bonded to 1 Si of the surface.", "closest_bonds": ["adsorbate In (which had bonds to 3 Cl) to surface Si, 2.58 Å", "adsorbate Cl (which had bonds to 1 In) to surface Ni, 2.31 Å"], "energy_from_the_same_zero_eV": -3.21}], "structure": {"about": "In Å, from the slab's nearest atom, with z along the outward normal.", "cell_ang": [[10.179, 0.0, 0.0], [0.0, 11.095, 0.0], [0.0, 0.0, 28.0]], "adsorbate": ["In 3.00 1.07 1.94", "Cl 3.06 -1.35 2.47", "Cl 0.13 0.67 2.05", "Cl 5.83 0.70 1.96"], "nearest_atoms_of_the_slab": ["Si 0.00 0.00 0.00", "Si 5.22 -0.05 0.01", "Ni 3.45 -1.52 0.16", "Si 2.56 2.79 -0.02", "Ni 3.57 1.07 -1.36", "Si 7.67 2.77 -0.14", "Ni -1.66 -1.51 -0.07", "Ni 0.90 -2.23 -0.19", "Si 2.68 -3.74 -0.15", "Ni 6.10 1.64 -1.49", "Ni 6.04 -2.24 -0.22", "Ni 1.03 1.62 -1.44", "Ni -1.53 1.07 -1.42", "Si 2.00 -0.61 -1.39", "Si 7.05 -0.57 -1.49"]}}, "orbital_levels_from_the_vacuum_eV": {"about": "An empty level within 1.2 eV of the vacuum is left out.", "r²SCAN+rVV10": {"free_adsorbate": {"highest_filled": -8.33, "lowest_empty": -3.54}}}, "notes_on_the_results": {"doubts": ["It counts as whole, but has 2 In–Cl bonds stretched by over 18%, and so has gone part of the way to a reaction."]}, "runs_below": "They are those on the slab with its adsorbate, and any that ran out of memory. The references' had like inputs, and are left out with their warnings. The first steps were stopped after six on purpose, which the DFT code can call a failure.", "run_times": ["relaxations with a learned potential, and not DFT (84 atoms): 24 s on one shared H100.", "search for poses with the learned potential PET-MAD-S 1.6.0 and D3 (84 atoms): 857 s on 16 vCPUs (AMD EPYC).", "r²SCAN+rVV10 first steps from several poses in the DFT code, 4 runs (84 atoms): 396 to 600 s each on 8 vCPUs (AMD EPYC).", "r²SCAN+rVV10 relaxation (84 atoms): 143 s on 8 vCPUs (AMD EPYC).", "r²SCAN+rVV10 forces at displaced structures, for vibrations, in the DFT code (84 atoms): 3,015 s on 8 vCPUs (AMD EPYC).", "run in the DFT code that needed more memory: 1,156 s on 8 vCPUs (Intel Xeon).", "r²SCAN+rVV10 single point (84 atoms): 992 s on 16 vCPUs (Intel Xeon).", "r²SCAN+rVV10 single point, 2 runs (84 atoms): 670 to 749 s each on 8 vCPUs (Intel Xeon).", "rev-vdW-DF2 relaxation, 2 runs (84 atoms): 149 to 517 s each on 8 vCPUs (Intel Xeon).", "rev-vdW-DF2 single point, 2 runs (84 atoms): 124 to 178 s each on 8 vCPUs (AMD EPYC, Intel Xeon).", "vdW-DF2 relaxation, 2 runs (84 atoms): 242 to 250 s each on 8 vCPUs (AMD EPYC).", "vdW-DF2 single point, 2 runs (84 atoms): 116 to 120 s each on 8 vCPUs (AMD EPYC)."]}